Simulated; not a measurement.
{"material": "monolayer MoS₂ on Y(10-10)", "family": "contacts to monolayer semiconductors", "design": {"channel": "MoS2", "contact": "Y", "face": "(10-10)"}, "system": "monolayer MoS₂ on Y(10-10)", "channel": "MoS₂", "contact": "Y", "contact_structure": "hcp", "contact_face": "(10-10)", "method": "One unstrained sheet on a slab of the contact, relaxed in r²SCAN+rVV10 by our DFT code, with 0.1 eV of Gaussian smearing, from a structure that the learned potential PET-MAD had chosen and relaxed. The free sheet's HSE06 band edges, with spin–orbit shifts from r²SCAN in VASP, are placed by the electrostatic potential at the sheet's innermost atoms. The values are the cells' weighted mean.", "check_against_measurements": {"summary": "Against published spectra of 18 monolayers on clean conductors (such as those of Bruix et al.), hole barriers were 0.20 eV off (root mean square, and 0.64 at worst), and the change from one channel to another 0.13 eV off, while three monolayer transistors' electron barriers (Xing et al. and Liu et al.) were 0.16 to 0.63 eV under the calculated ones. The change from one contact to another is much less sure: in those spectra it was 0.23 eV off, no better than predicting no change (0.20), and in devices, mostly of thicker flakes that were calculated as one sheet, it was 0.34 eV off against 0.42, a gain that rests on one laboratory's series, with only 5 of 14 large calculated changes measured at half their size or more. One more measured contact gave no result, as its relaxation didn't settle. A later comparison, with one spectrum each of MoSSe, WSSe, PtTe₂, phosphorene, arsenene and PbI₂ (such as that of Sakano et al.), was worse: their hole barriers were 0.38 eV off (0.73 for phosphorene), and a change of channel 0.41 eV, against 0.73 for predicting none. Beyond those, only the dichalcogenides of Mo and W, PtSe₂, InSe and GaSe were compared. The other properties, the metallic compounds and most of the other contacts weren't.", "properties": {"electron barrier": {"bar": "missed, with an error of 0.23 eV in a change of contact in spectra, against 0.20 for predicting no change, though it met the bar in devices and, over all the spectra, for a change of channel", "least_change_taken_as_resolved": "0.45 eV"}, "hole barrier": {"bar": "missed, with an error of 0.23 eV in a change of contact in spectra, against 0.20 for predicting no change, though it met the bar in devices and, over all the spectra, for a change of channel", "least_change_taken_as_resolved": "0.45 eV"}}, "failed": {"a barrier's change between two contacts, against spectra": "an error in a change of 0.23 eV, against a bar of 0.40 and 0.20 for predicting no change, though it beat that against devices"}}, "limits": "This is an ideal, clean and static contact to an undoped sheet, unlike a metal that is evaporated straight onto one. The free sheet's edges are moved rigidly, which leaves out the contact's screening of the gap and the mixing of their states. Barriers read from transistors can be far lower. Only pure Fe, Co and Ni have spin, and no charge density wave is looked for, though a contact's free top layer can relax into one. The sheet can shift one thin slab's work function by up to about 0.3 eV.", "caution": "Some of these results are doubtful; see the notes after them.", "definitions": "The electron barrier is the sheet's conduction edge less the Fermi level, and the hole barrier the Fermi level less its valence edge. The spacing is between the two facing planes of atoms. The work of separation parts the two without letting either relax.", "free_sheet": {"structure": "2H", "lattice_A": [3.172, 3.172], "ionisation_energy_eV": 6.305, "electron_affinity_eV": 4.228}, "values": {"electron_barrier_eV": 0.639, "hole_barrier_eV": 1.438, "work_function_of_slab_underside_eV": 3.494, "vacuum_level_change_on_adding_sheet_eV": 1.336, "rigid_work_of_separation_J_per_m2": 2.342, "spacing_between_outer_planes_A": 1.934}, "cells": [{"contact_thickness": "6 planes", "contact_strains": [0.0377, -0.0307], "area_A2": 104.58, "weight": 0.5, "values": {"electron_barrier_eV": 0.649, "hole_barrier_eV": 1.429, "work_function_of_slab_underside_eV": 3.521, "vacuum_level_change_on_adding_sheet_eV": 1.319, "rigid_work_of_separation_J_per_m2": 2.351, "spacing_between_outer_planes_A": 1.932}, "largest_force_eV_per_A": 0.029, "structure_from_learned_potential": {"cell_A": [[0.0, 5.495, 0.0], [-19.034, 0.0, 0.0], [0.0, 0.0, 26.311]], "symbols": ["Mo", "S", "S", "Mo", "S", "S", "Mo", "S", "S", "Mo", "S", "S", "Mo", "S", "S", "Mo", "S", "S", "Mo", "S", "S", "Mo", "S", "S", "Mo", "S", "S", "Mo", "S", "S", "Mo", "S", "S", "Mo", "S", "S", "Y", "Y", "Y", "Y", "Y", "Y", "Y", "Y", "Y", "Y", "Y", "Y", "Y", "Y", "Y", "Y", "Y", "Y", "Y", "Y", "Y", "Y", "Y", "Y", "Y", "Y", "Y", "Y", "Y", "Y"], "positions_A": [[-18.467, -0.068, 17.111], [-18.306, 1.72, 18.703], [-18.603, 1.786, 15.47], [-20.018, 2.617, 17.298], [-19.869, 4.47, 18.826], [-20.268, 4.448, 15.651], [-15.268, -0.033, 16.973], [-15.23, 1.74, 18.551], [-15.238, 1.799, 15.314], [-16.849, 2.612, 17.009], [-16.781, 4.471, 18.545], [-16.941, 4.484, 15.411], [-11.934, -0.04, 17.104], [-12.144, 1.718, 18.703], [-11.848, 1.791, 15.446], [-13.605, 2.568, 17.003], [-13.667, 4.479, 18.5], [-13.521, 4.492, 15.442], [-8.85, -0.086, 17.447], [-9.029, 1.709, 19.056], [-8.694, 1.75, 15.868], [-10.45, 2.612, 17.284], [-10.577, 4.462, 18.821], [-10.176, 4.446, 15.634], [-5.704, -0.083, 17.716], [-5.714, 1.711, 19.311], [-5.708, 1.643, 16.044], [-7.271, 2.549, 17.651], [-7.387, 4.454, 19.179], [-7.128, 4.359, 16.14], [-2.574, -0.086, 17.454], [-2.398, 1.71, 19.066], [-2.724, 1.749, 15.881], [-4.153, 2.552, 17.656], [-4.032, 4.453, 19.189], [-4.284, 4.355, 16.139], [0.191, -0.117, 13.681], [-3.498, 0.006, 13.955], [-7.925, 0.002, 13.949], [-11.627, -0.124, 13.675], [-15.228, -0.158, 13.582], [-17.039, 2.618, 13.291], [-1.656, 2.685, 13.318], [-5.712, 2.77, 13.229], [-9.774, 2.68, 13.325], [-13.436, 2.624, 13.303], [-17.13, 0.0, 10.874], [-1.903, 0.0, 10.874], [-5.71, 0.0, 10.874], [-9.517, 0.0, 10.874], [-13.324, 0.0, 10.874], [-15.227, 2.747, 10.047], [0.0, 2.747, 10.047], [-3.807, 2.747, 10.047], [-7.614, 2.747, 10.047], [-11.42, 2.747, 10.047], [-15.227, 0.0, 7.946], [0.0, 0.0, 7.946], [-3.807, 0.0, 7.946], [-7.614, 0.0, 7.946], [-11.42, 0.0, 7.946], [-13.324, 2.747, 7.0], [-17.13, 2.747, 7.0], [-1.903, 2.747, 7.0], [-5.71, 2.747, 7.0], [-9.517, 2.747, 7.0]]}, "structure_after_dft": {"cell_A": [[0.0, 5.495, 0.0], [-19.034, 0.0, 0.0], [0.0, 0.0, 26.311]], "symbols": ["Mo", "S", "S", "Mo", "S", "S", "Mo", "S", "S", "Mo", "S", "S", "Mo", "S", "S", "Mo", "S", "S", "Mo", "S", "S", "Mo", "S", "S", "Mo", "S", "S", "Mo", "S", "S", "Mo", "S", "S", "Mo", "S", "S", "Y", "Y", "Y", "Y", "Y", "Y", "Y", "Y", "Y", "Y", "Y", "Y", "Y", "Y", "Y", "Y", "Y", "Y", "Y", "Y", "Y", "Y", "Y", "Y", "Y", "Y", "Y", "Y", "Y", "Y"], "positions_A": [[-18.474, -0.049, 17.148], [-18.296, 1.708, 18.739], [-18.657, 1.826, 15.407], [-19.974, 2.596, 17.332], [-19.866, 4.465, 18.838], [-20.29, 4.419, 15.675], [-15.224, -0.012, 17.004], [-15.224, 1.759, 18.565], [-15.224, 1.853, 15.256], [-16.861, 2.564, 17.046], [-16.771, 4.47, 18.528], [-16.956, 4.456, 15.422], [-11.977, -0.049, 17.148], [-12.152, 1.708, 18.74], [-11.791, 1.826, 15.406], [-13.586, 2.564, 17.046], [-13.679, 4.469, 18.528], [-13.493, 4.456, 15.422], [-8.819, -0.123, 17.506], [-9.012, 1.698, 19.062], [-8.703, 1.738, 15.906], [-10.474, 2.594, 17.333], [-10.582, 4.464, 18.838], [-10.159, 4.418, 15.677], [-5.706, -0.15, 17.735], [-5.707, 1.681, 19.292], [-5.708, 1.627, 16.023], [-7.264, 2.57, 17.682], [-7.375, 4.43, 19.214], [-7.136, 4.325, 16.117], [-2.596, -0.126, 17.505], [-2.403, 1.699, 19.06], [-2.712, 1.738, 15.906], [-4.152, 2.572, 17.682], [-4.04, 4.431, 19.215], [-4.278, 4.325, 16.116], [0.149, -0.132, 13.678], [-3.566, 0.023, 13.93], [-7.851, 0.021, 13.931], [-11.564, -0.132, 13.679], [-15.225, -0.163, 13.595], [-17.064, 2.654, 13.27], [-1.762, 2.711, 13.311], [-5.709, 2.764, 13.279], [-9.652, 2.711, 13.308], [-13.384, 2.653, 13.27], [-17.13, 0.0, 10.883], [-1.903, 0.0, 10.883], [-5.71, 0.0, 10.883], [-9.517, 0.0, 10.883], [-13.324, 0.0, 10.883], [-15.227, 2.747, 10.019], [0.0, 2.747, 10.019], [-3.807, 2.747, 10.019], [-7.614, 2.747, 10.019], [-11.42, 2.747, 10.019], [-15.227, 0.0, 7.966], [0.0, 0.0, 7.966], [-3.807, 0.0, 7.966], [-7.614, 0.0, 7.966], [-11.42, 0.0, 7.966], [-13.324, 2.747, 6.937], [-17.13, 2.747, 6.937], [-1.903, 2.747, 6.937], [-5.71, 2.747, 6.937], [-9.517, 2.747, 6.937]]}}, {"contact_thickness": "8 planes", "contact_strains": [0.0377, -0.0307], "area_A2": 104.58, "weight": 0.5, "values": {"electron_barrier_eV": 0.63, "hole_barrier_eV": 1.448, "work_function_of_slab_underside_eV": 3.468, "vacuum_level_change_on_adding_sheet_eV": 1.352, "rigid_work_of_separation_J_per_m2": 2.334, "spacing_between_outer_planes_A": 1.936}, "largest_force_eV_per_A": 0.035, "structure_from_learned_potential": {"cell_A": [[0.0, 5.495, 0.0], [-19.034, 0.0, 0.0], [0.0, 0.0, 29.54]], "symbols": ["Mo", "S", "S", "Mo", "S", "S", "Mo", "S", "S", "Mo", "S", "S", "Mo", "S", "S", "Mo", "S", "S", "Mo", "S", "S", "Mo", "S", "S", "Mo", "S", "S", "Mo", "S", "S", "Mo", "S", "S", "Mo", "S", "S", "Y", "Y", "Y", "Y", "Y", "Y", "Y", "Y", "Y", "Y", "Y", "Y", "Y", "Y", "Y", "Y", "Y", "Y", "Y", "Y", "Y", "Y", "Y", "Y", "Y", "Y", "Y", "Y", "Y", "Y", "Y", "Y", "Y", "Y", "Y", "Y", "Y", "Y", "Y", "Y"], "positions_A": [[-28.267, 2.61, 20.241], [-28.195, 4.472, 21.775], [-28.374, 4.485, 18.64], [-29.889, 5.431, 20.353], [-29.715, 7.216, 21.95], [-30.029, 7.286, 18.724], [-25.028, 2.562, 20.22], [-25.086, 4.479, 21.712], [-24.946, 4.492, 18.659], [-26.693, 5.468, 20.194], [-26.644, 7.234, 21.777], [-26.669, 7.301, 18.528], [-21.876, 2.61, 20.501], [-22.0, 4.462, 22.035], [-21.597, 4.44, 18.854], [-23.354, 5.46, 20.318], [-23.567, 7.214, 21.921], [-23.273, 7.291, 18.658], [-18.689, 2.546, 20.87], [-18.814, 4.452, 22.397], [-18.546, 4.36, 19.365], [-20.273, 5.411, 20.664], [-20.452, 7.205, 22.272], [-20.119, 7.248, 19.084], [-15.57, 2.545, 20.892], [-15.458, 4.451, 22.424], [-15.694, 4.353, 19.383], [-17.126, 5.414, 20.944], [-17.141, 7.204, 22.54], [-17.117, 7.136, 19.267], [-12.4, 2.616, 20.552], [-12.252, 4.475, 22.076], [-12.652, 4.434, 18.91], [-13.99, 5.413, 20.698], [-13.82, 7.205, 22.316], [-14.125, 7.248, 19.125], [-0.304, 0.004, 17.171], [-4.011, -0.124, 16.894], [-7.629, -0.158, 16.804], [-11.265, -0.102, 16.923], [-14.966, 0.032, 17.19], [-17.15, 2.773, 16.406], [-2.139, 2.684, 16.485], [-5.829, 2.626, 16.476], [-9.465, 2.622, 16.478], [-13.184, 2.713, 16.418], [-17.13, 0.0, 14.124], [-1.903, 0.0, 14.124], [-5.71, 0.0, 14.124], [-9.517, 0.0, 14.124], [-13.324, 0.0, 14.124], [-15.227, 2.747, 13.264], [0.0, 2.747, 13.264], [-3.807, 2.747, 13.264], [-7.614, 2.747, 13.264], [-11.42, 2.747, 13.264], [-15.227, 0.0, 10.995], [0.0, 0.0, 10.995], [-3.807, 0.0, 10.995], [-7.614, 0.0, 10.995], [-11.42, 0.0, 10.995], [-13.324, 2.747, 10.032], [-17.13, 2.747, 10.032], [-1.903, 2.747, 10.032], [-5.71, 2.747, 10.032], [-9.517, 2.747, 10.032], [-13.324, 0.0, 8.005], [-17.13, 0.0, 8.005], [-1.903, 0.0, 8.005], [-5.71, 0.0, 8.005], [-9.517, 0.0, 8.005], [-11.42, 2.747, 7.0], [-15.227, 2.747, 7.0], [0.0, 2.747, 7.0], [-3.807, 2.747, 7.0], [-7.614, 2.747, 7.0]]}, "structure_after_dft": {"cell_A": [[0.0, 5.495, 0.0], [-19.034, 0.0, 0.0], [0.0, 0.0, 29.54]], "symbols": ["Mo", "S", "S", "Mo", "S", "S", "Mo", "S", "S", "Mo", "S", "S", "Mo", "S", "S", "Mo", "S", "S", "Mo", "S", "S", "Mo", "S", "S", "Mo", "S", "S", "Mo", "S", "S", "Mo", "S", "S", "Mo", "S", "S", "Y", "Y", "Y", "Y", "Y", "Y", "Y", "Y", "Y", "Y", "Y", "Y", "Y", "Y", "Y", "Y", "Y", "Y", "Y", "Y", "Y", "Y", "Y", "Y", "Y", "Y", "Y", "Y", "Y", "Y", "Y", "Y", "Y", "Y", "Y", "Y", "Y", "Y", "Y", "Y"], "positions_A": [[-28.285, 2.593, 20.27], [-28.189, 4.486, 21.754], [-28.377, 4.456, 18.62], [-29.889, 5.434, 20.359], [-29.72, 7.205, 21.951], [-30.054, 7.308, 18.651], [-25.0, 2.592, 20.268], [-25.092, 4.486, 21.752], [-24.91, 4.457, 18.618], [-26.642, 5.468, 20.221], [-26.641, 7.259, 21.773], [-26.644, 7.346, 18.503], [-21.892, 2.607, 20.535], [-21.991, 4.471, 22.04], [-21.573, 4.407, 18.854], [-23.394, 5.436, 20.355], [-23.563, 7.206, 21.946], [-23.23, 7.311, 18.643], [-18.678, 2.574, 20.873], [-18.791, 4.429, 22.404], [-18.552, 4.32, 19.296], [-20.233, 5.36, 20.696], [-20.423, 7.19, 22.25], [-20.128, 7.23, 19.106], [-15.569, 2.569, 20.876], [-15.462, 4.428, 22.406], [-15.695, 4.319, 19.303], [-17.128, 5.34, 20.924], [-17.127, 7.172, 22.48], [-17.123, 7.118, 19.216], [-12.36, 2.604, 20.542], [-12.259, 4.469, 22.046], [-12.677, 4.403, 18.86], [-14.016, 5.362, 20.701], [-13.828, 7.189, 22.257], [-14.12, 7.228, 19.11], [-0.235, 0.031, 17.118], [-3.952, -0.11, 16.88], [-7.612, -0.14, 16.809], [-11.273, -0.11, 16.883], [-14.992, 0.033, 17.122], [-17.131, 2.782, 16.484], [-2.041, 2.729, 16.504], [-5.776, 2.667, 16.471], [-9.45, 2.667, 16.473], [-13.188, 2.731, 16.499], [-17.13, 0.0, 14.092], [-1.903, 0.0, 14.092], [-5.71, 0.0, 14.092], [-9.517, 0.0, 14.092], [-13.324, 0.0, 14.092], [-15.227, 2.747, 13.339], [0.0, 2.747, 13.339], [-3.807, 2.747, 13.339], [-7.614, 2.747, 13.339], [-11.42, 2.747, 13.339], [-15.227, 0.0, 11.033], [0.0, 0.0, 11.033], [-3.807, 0.0, 11.033], [-7.614, 0.0, 11.033], [-11.42, 0.0, 11.033], [-13.324, 2.747, 10.033], [-17.13, 2.747, 10.033], [-1.903, 2.747, 10.033], [-5.71, 2.747, 10.033], [-9.517, 2.747, 10.033], [-13.324, 0.0, 8.06], [-17.13, 0.0, 8.06], [-1.903, 0.0, 8.06], [-5.71, 0.0, 8.06], [-9.517, 0.0, 8.06], [-11.42, 2.747, 6.984], [-15.227, 2.747, 6.984], [0.0, 2.747, 6.984], [-3.807, 2.747, 6.984], [-7.614, 2.747, 6.984]]}}], "notes_on_the_results": {"notes": ["in the first cell, the atoms of the sheet's lowest plane lie from 1.49 to 2.35 Å over the contact's top plane, and the barriers are means over places that differ by up to 0.24 eV", "in the second cell, the atoms of the sheet's lowest plane lie from 1.54 to 2.34 Å over the contact's top plane, and the barriers are means over places that differ by up to 0.21 eV", "the sheet is bound by over 2 J/m², so mixed states probably fill its gap, and the barriers only say where the free sheet's edges would lie"]}, "run_times": ["starting structure from the learned potential PET-MAD, 2 runs (66 to 76 atoms): 66 to 72 s each on 16 vCPUs (AMD EPYC).", "r²SCAN+rVV10 relaxation in our DFT code, 2 runs (66 to 76 atoms): 627 to 907 s each on 16 vCPUs (AMD EPYC).", "r²SCAN+rVV10 single point in our DFT code (66 atoms): 128 s on 16 vCPUs (AMD EPYC).", "r²SCAN+rVV10 single points on the whole and its two parts in our DFT code, 2 runs (66 to 76 atoms): 247 to 270 s each on 16 vCPUs (AMD EPYC).", "r²SCAN+rVV10 single point in our DFT code (76 atoms): 87 s on 60 vCPUs (AMD EPYC)."]}